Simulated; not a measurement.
{"formula": "VP4O12", "space_group": "C2/c", "property": "refractive index and optical absorption", "method": {"name": "r²SCAN+U by independent particles, moved to HSE06's gap, without excitons, local fields, phonons or spin–orbit coupling", "program": "dft", "known_error": "We have no test on magnets, and in our tests on 54 other crystals with direct gaps over 1.2 eV, it missed the refractive index measured below the gap by 3% on average."}, "notes": ["The onsets share the error of HSE06's gap. In our tests on seven magnetic oxides of Ti or V, HSE06's gap was 0.9 to 2.2 eV wider than the measured one.", "Coordinates of k are in the reciprocal axes of the conventional cell.", "The remaining notes are on the crystal's structure and ground state.", "r²SCAN+U can choose the wrong magnetic order, or give one to a crystal that really has none.", "A U can give moments to a compound with one d electron that really has none, as it does the metal SrVO₃, and VO₂, whose ions really pair."], "caution": "Some of these results are doubtful; see the notes after them.", "structure": {"cell": {"a": 11.736, "b": 8.18, "c": 10.103, "beta": 120.19}, "sites": [["V", "4e", 0, 0.0563, 0.25], ["P", "8f", 0.0026, 0.2563, 0.9758], ["P", "8f", 0.2055, 0.4826, 0.1867], ["O", "8f", 0.0225, 0.2274, 0.3946], ["O", "8f", 0.0235, 0.114, 0.8994], ["O", "8f", 0.1066, 0.3683, 0.6514], ["O", "8f", 0.1305, 0.3689, 0.0377], ["O", "8f", 0.1792, 0.05, 0.3269], ["O", "8f", 0.2363, 0.4059, 0.3307]], "relaxed_in": "r²SCAN+U (U = 1 eV on V)", "starting_structure": "a calculated one from the Materials Project"}, "values": {"refractive_index_at_long_wavelengths": 1.74, "electronic_permittivity": 3.02, "refractive_index_at_589_nm": 1.78, "refractive_index_at_589_nm_by_polarisation": {"along b": 1.7, "perpendicular to the ab plane": 1.72, "along a": 1.91}, "birefringence_at_long_wavelengths": 0.164, "birefringence_at_589_nm": 0.211, "abbe_number": 20, "onset_of_direct_absorption_at_1_per_μm_eV": 3.24, "onset_above_band_gap_eV": 0.07, "onset_of_direct_absorption_at_10_per_μm_eV": 3.88, "direct_absorption_at_589_nm_per_μm": 0, "efficiency_of_an_ideal_solar_cell_0.5_μm_thick_by_direct_absorption_percent": 0.8}, "ground_state": {"method": "r²SCAN+U", "program": "dft", "energy_above_hull_meV_per_atom": 19, "magnetic_order": "antiferromagnetic"}, "notes_on_the_results": {"notes": ["Every transition is moved up by 1.65 eV, which makes the least direct gap 3.19 eV, as in HSE06. That is also its band gap, to within 0.02 eV.", "The transition across r²SCAN+U's least direct gap, at the zone-boundary point k = (1, 0, −0.5), is forbidden or nearly so: its Kane energy 2|p|²/m is under 0.01 eV. No transition at that point up to 3.0 eV higher has a mean Kane energy of 1 eV.", "Some polarisation reaches 1 per μm at 3.22 eV, but from 3.35 to 3.80 eV none does, and only at 3.91 eV do they all. The first polarisation lies at 6° from a and the last nearly perpendicular to the ab plane, 80° apart. In between, the strongest absorption falls back to 0.00 per μm, at 3.48 eV.", "Up to 10 eV, the mean ε₂, smoothed by 0.1 eV, has peaks of 2.6 at 4.0 eV, 2.2 at 4.9 eV, 1.3 at 6.8 eV and 1.0 at 8.8 eV.", "Sunlight (AM1.5G) offers 1.1 mA/cm² above the band gap of 3.18 eV, of which a film 500 nm thick on a mirror, with no reflection at its front, absorbs 0.3. With only the radiative loss of a perfect absorber with that gap, a film's efficiency would be 0.8%. That is as uncertain as the absorption near the edge.", "The shift exceeds the gap that it corrects, so the strength of the absorption near the edge is uncertain. Where that absorption is strong, the index is uncertain too, even at long wavelengths. In a magnet one shift for all transitions is crude, and those within an ion's own shell, which colour many such crystals, are missing.", "A weaker band lies below the main absorption, and the onset at 1 per μm may be either's."]}, "run_times": {"this_property": ["HSE06 single point with band energies (34 atoms, 18 k-points, bands at 5 k-points, spin-polarised): 73 s on 16 vCPUs (AMD EPYC).", "r²SCAN+U single point with independent-particle optics (34 atoms, 100 k-points, 209 bands, k·p interpolation between the k-points, spin-polarised): 2.7 min on 16 vCPUs (Intel Xeon).", "r²SCAN+U single point with independent-particle optics (34 atoms, 100 k-points, 1 k-point for the optics, 57 empty bands, spin-polarised): 72 s on 16 vCPUs (AMD EPYC).", "Together these used 82 vCPU-minutes."]}}